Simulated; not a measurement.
{"formula": "Y2TeO6", "space_group": "P321", "property": "electric field gradients and quadrupole couplings", "method": {"name": "r²SCAN", "program": "dft", "known_error": "In our tests on 74 crystals, 83 quadrupole couplings of various elements lay typically 10% from the measured ones, and within 25% four times in five, though small ones can be far off."}, "notes": ["The gradients are for atoms at rest. Vzz is the tensor's principal value of largest size. A coupling is the size of eQVzz/h, for the isotope's tabulated quadrupole moment Q (Stone, IAEA, INDC(NDS)-0833, 2021). A site's number counts its element's sites in the structure's order.", "Spin–orbit coupling is left out, which can move the gradients at and beside Te. In our tests it moved some heavy elements' by next to nothing, and Bi's in Bi₂Se₃ by over half.", "The remaining notes are on the crystal's structure and ground state.", "The gap in r²SCAN is typically 20 to 30% too narrow, by our tests."], "values": {"sites": {"Y1": {"Vzz_1e21_V_per_m2": -5.4, "asymmetry": 0.22}, "Y2": {"Vzz_1e21_V_per_m2": -4.17, "asymmetry": 0.33}, "Te1": {"Vzz_1e21_V_per_m2": 0.22, "asymmetry": 0.0}, "Te2": {"Vzz_1e21_V_per_m2": -0.054, "asymmetry": 0.0}, "O1": {"Vzz_1e21_V_per_m2": 10.1, "asymmetry": 0.1, "Vzz_axis": "towards a neighbouring Te", "isotope": "17O", "quadrupole_coupling_size_MHz": 6.27, "highest_NQR_line_MHz": 1.88}, "O2": {"Vzz_1e21_V_per_m2": 10.6, "asymmetry": 0.23, "Vzz_axis": "towards a neighbouring Te", "isotope": "17O", "quadrupole_coupling_size_MHz": 6.59, "highest_NQR_line_MHz": 1.96}, "O3": {"Vzz_1e21_V_per_m2": 10.4, "asymmetry": 0.16, "Vzz_axis": "towards a neighbouring Te", "isotope": "17O", "quadrupole_coupling_size_MHz": 6.45, "highest_NQR_line_MHz": 1.92}}}, "structure": {"cell": {"a": 9.063, "c": 5.189}, "sites": [["Y", "3e", 0.3822, 0, 0], ["Y", "3f", 0.719, 0, 0.5], ["Te", "1a", 0, 0, 0], ["Te", "2d", "1/3", "2/3", 0.5034], ["O", "6g", 0.0767, 0.1991, 0.2109], ["O", "6g", 0.1336, 0.5892, 0.2909], ["O", "6g", 0.2269, 0.4651, 0.7172]], "relaxed_in": "r²SCAN", "starting_structure": "a calculated one from the Alexandria database"}, "ground_state": {"method": "r²SCAN", "program": "dft", "energy_above_hull_meV_per_atom": 12, "magnetic_order": "none"}, "notes_on_the_results": {"notes": ["By Löwdin's projections, O1's p orbital along the axis of Vzz holds 1.52 electrons, and the two across it 1.78 each on average; O2's p orbital along the axis of Vzz holds 1.51 electrons, and the two across it 1.78 each on average; O3's p orbital along the axis of Vzz holds 1.51 electrons, and the two across it 1.78 each on average. These counts move charge from anions to cations, so they compare only between sites with like neighbours, and to about 0.03 electron. In our tests such counts followed large changes of a gradient, but not always those of about 10%.", "The remaining notes are on the crystal's structure and ground state.", "The crystal lies 12 meV per atom above another structure of this formula, a measured one (COD 2213598) in space group P2_12_12_1."]}, "run_times": {"this_property": ["r²SCAN single point with electric field gradients (27 atoms, 112 k-points): 49 s on 4 vCPUs (Intel Xeon).", "r²SCAN single point (27 atoms, 112 k-points): 42 s on 4 vCPUs (AMD EPYC).", "Together these used 6.1 vCPU-minutes."]}}